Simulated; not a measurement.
{"material": "monolayer PbI₂ on Hf(0001)", "family": "contacts to monolayer semiconductors", "design": {"channel": "PbI2", "contact": "Hf", "face": null}, "system": "monolayer PbI₂ on Hf(0001)", "channel": "PbI₂", "contact": "Hf", "contact_structure": "hcp", "contact_face": "(0001)", "method": "One unstrained sheet on a slab of the contact, relaxed in r²SCAN+rVV10 by our DFT code, with 0.1 eV of Gaussian smearing, from a structure that the learned potential PET-MAD had chosen and relaxed. The Fermi level and the electrostatic potential are from r²SCAN+rVV10 single points in our DFT code. The work of separation is from r²SCAN+rVV10 single points on the whole and its two parts, in our DFT code. The free sheet's HSE06 band edges, from our DFT code, with spin–orbit shifts from HSE06 runs with and without the coupling in our DFT code, are placed by the electrostatic potential at the sheet's innermost atoms. The values are the cells' weighted mean. The check against measurements used spin–orbit shifts from r²SCAN+rVV10 in VASP, and wasn't repeated with the shifts that are used here.", "check_against_measurements": {"summary": "Against published spectra of 18 monolayers on clean conductors (such as those of Bruix et al.), hole barriers were 0.20 eV off (root mean square, and 0.64 at worst), and the change from one channel to another 0.13 eV off, while three monolayer transistors' electron barriers (Xing et al. and Liu et al.) were 0.16 to 0.63 eV under the calculated ones. The change from one contact to another is much less sure: in those spectra it was 0.23 eV off, no better than predicting no change (0.20), and in devices, mostly of thicker flakes that were calculated as one sheet, it was 0.34 eV off against 0.42, a gain that rests on one laboratory's series, with only 5 of 14 large calculated changes measured at half their size or more. One more measured contact gave no result, as its relaxation didn't settle. A later comparison, with one spectrum each of MoSSe, WSSe, PtTe₂, phosphorene, arsenene and PbI₂ (such as that of Sakano et al.), was worse: their hole barriers were 0.38 eV off (0.73 for phosphorene), and a change of channel 0.41 eV, against 0.73 for predicting none. Beyond those, only the dichalcogenides of Mo and W, PtSe₂, InSe and GaSe were compared. The other properties, the metallic compounds and most of the other contacts weren't.", "properties": {"electron barrier": {"bar": "missed, with an error of 0.23 eV in a change of contact in spectra, against 0.20 for predicting no change, though it met the bar in devices and, over all the spectra, for a change of channel", "least_change_taken_as_resolved": "0.45 eV"}, "hole barrier": {"bar": "missed, with an error of 0.23 eV in a change of contact in spectra, against 0.20 for predicting no change, though it met the bar in devices and, over all the spectra, for a change of channel", "least_change_taken_as_resolved": "0.45 eV"}}, "failed": {"a barrier's change between two contacts, against spectra": "an error in a change of 0.23 eV, against a bar of 0.40 and 0.20 for predicting no change, though it beat that against devices"}}, "limits": "This is an ideal, clean and static contact to an undoped sheet, unlike a metal that is evaporated straight onto one. The free sheet's edges are moved rigidly, which leaves out the contact's screening of the gap and the mixing of their states. Barriers read from transistors can be far lower. Only pure Fe, Co and Ni have spin, and no charge density wave is looked for, though a contact's free top layer can relax into one. The sheet can shift one thin slab's work function by up to about 0.3 eV.", "caution": "Some of these results are doubtful; see the notes after them.", "definitions": "The electron barrier is the sheet's conduction edge less the Fermi level, and the hole barrier the Fermi level less its valence edge. The spacing is between the two facing planes of atoms. The work of separation parts the two without letting either relax.", "free_sheet": {"structure": "1T", "lattice_A": [4.556, 4.556], "ionisation_energy_eV": 6.732, "electron_affinity_eV": 4.278}, "values": {"electron_barrier_eV": 1.234, "hole_barrier_eV": 1.22, "work_function_of_slab_underside_eV": 4.624, "vacuum_level_change_on_adding_sheet_eV": 0.346, "rigid_work_of_separation_J_per_m2": 2.884, "spacing_between_outer_planes_A": 2.374}, "cells": [{"contact_thickness": "4 planes", "contact_strains": [-0.0157, -0.0157], "area_A2": 161.77, "weight": 0.5, "values": {"electron_barrier_eV": 1.079, "hole_barrier_eV": 1.375, "work_function_of_slab_underside_eV": 4.616, "vacuum_level_change_on_adding_sheet_eV": 0.234, "rigid_work_of_separation_J_per_m2": 2.834, "spacing_between_outer_planes_A": 2.38}, "largest_force_eV_per_A": 0.081, "structure_from_learned_potential": {"cell_A": [[13.667, 0.0, 0.0], [-6.834, 11.836, 0.0], [0.0, 0.0, 30.861]], "symbols": ["I", "Pb", "I", "I", "Pb", "I", "I", "Pb", "I", "I", "Pb", "I", "I", "Pb", "I", "I", "Pb", "I", "I", "Pb", "I", "I", "Pb", "I", "I", "Pb", "I", "Hf", "Hf", "Hf", "Hf", "Hf", "Hf", "Hf", "Hf", "Hf", "Hf", "Hf", "Hf", "Hf", "Hf", "Hf", "Hf", "Hf", "Hf", "Hf", "Hf", "Hf", "Hf", "Hf", "Hf", "Hf", "Hf", "Hf", "Hf", "Hf", "Hf", "Hf", "Hf", "Hf", "Hf", "Hf", "Hf", "Hf", "Hf", "Hf", "Hf", "Hf", "Hf", "Hf", "Hf", "Hf", "Hf", "Hf", "Hf", "Hf", "Hf", "Hf", "Hf", "Hf", "Hf", "Hf", "Hf", "Hf", "Hf", "Hf", "Hf", "Hf", "Hf", "Hf", "Hf", "Hf", "Hf", "Hf", "Hf", "Hf", "Hf", "Hf", "Hf", "Hf", "Hf", "Hf", "Hf"], "positions_A": [[7.102, 2.825, 20.824], [8.123, 6.065, 21.092], [8.827, 4.295, 16.972], [5.126, 7.168, 21.468], [4.99, 9.438, 19.518], [7.604, 8.13, 17.532], [2.502, 10.78, 20.961], [2.93, 13.638, 20.041], [5.114, 12.038, 16.941], [11.334, 2.631, 22.452], [11.578, 6.133, 20.742], [14.058, 4.569, 16.959], [8.788, 6.147, 23.861], [9.568, 9.088, 20.49], [11.8, 7.764, 16.945], [6.918, 11.347, 20.681], [6.359, 15.117, 19.964], [8.994, 12.11, 16.94], [16.087, 3.098, 20.751], [14.782, 6.201, 20.622], [17.913, 5.208, 16.942], [13.323, 6.344, 23.268], [12.984, 8.957, 19.942], [15.978, 9.426, 16.911], [11.669, 10.19, 22.633], [11.295, 11.529, 19.839], [13.839, 12.659, 17.034], [-3.945, 10.572, 14.498], [-3.61, 7.483, 14.514], [-1.107, 9.342, 14.498], [1.397, 11.242, 14.611], [-0.707, 6.212, 14.612], [1.778, 8.039, 14.435], [4.345, 9.973, 14.614], [-0.381, 3.119, 14.499], [2.185, 4.993, 14.613], [4.684, 6.892, 14.507], [7.171, 8.688, 14.679], [0.068, -0.013, 14.567], [2.542, 1.876, 14.488], [5.01, 3.701, 14.498], [7.562, 5.628, 14.565], [5.4, 0.615, 14.562], [7.912, 2.478, 14.639], [10.459, 4.338, 14.494], [10.764, 1.282, 14.473], [-2.158, 10.798, 12.061], [-1.798, 7.683, 12.061], [0.719, 9.552, 12.061], [3.237, 11.421, 12.061], [1.079, 6.437, 12.061], [3.597, 8.306, 12.061], [6.114, 10.175, 12.061], [1.439, 3.322, 12.061], [3.956, 5.191, 12.061], [6.474, 7.06, 12.061], [-4.676, 8.929, 12.061], [1.798, 0.208, 12.061], [4.316, 2.076, 12.061], [6.834, 3.945, 12.061], [9.351, 5.814, 12.061], [7.193, 0.831, 12.061], [9.711, 2.7, 12.061], [-1.439, 4.568, 12.061], [12.588, 1.454, 12.061], [-3.956, 10.59, 9.442], [-3.597, 7.475, 9.442], [-1.079, 9.344, 9.442], [1.439, 11.213, 9.442], [-0.719, 6.23, 9.442], [1.798, 8.098, 9.442], [4.316, 9.967, 9.442], [-0.36, 3.115, 9.442], [2.158, 4.984, 9.442], [4.676, 6.852, 9.442], [7.193, 8.721, 9.442], [0.0, 0.0, 9.442], [2.518, 1.869, 9.442], [5.035, 3.738, 9.442], [7.553, 5.607, 9.442], [5.395, 0.623, 9.442], [7.913, 2.492, 9.442], [10.43, 4.361, 9.442], [10.79, 1.246, 9.442], [-2.158, 10.798, 7.0], [-1.798, 7.683, 7.0], [0.719, 9.552, 7.0], [3.237, 11.421, 7.0], [1.079, 6.437, 7.0], [3.597, 8.306, 7.0], [6.114, 10.175, 7.0], [1.439, 3.322, 7.0], [3.956, 5.191, 7.0], [6.474, 7.06, 7.0], [-4.676, 8.929, 7.0], [1.798, 0.208, 7.0], [4.316, 2.076, 7.0], [6.834, 3.945, 7.0], [9.351, 5.814, 7.0], [7.193, 0.831, 7.0], [9.711, 2.7, 7.0], [-1.439, 4.568, 7.0], [12.588, 1.454, 7.0]]}, "structure_after_dft": {"cell_A": [[13.667, 0.0, 0.0], [-6.834, 11.836, 0.0], [0.0, 0.0, 30.861]], "symbols": ["I", "Pb", "I", "I", "Pb", "I", "I", "Pb", "I", "I", "Pb", "I", "I", "Pb", "I", "I", "Pb", "I", "I", "Pb", "I", "I", "Pb", "I", "I", "Pb", "I", "Hf", "Hf", "Hf", "Hf", "Hf", "Hf", "Hf", "Hf", "Hf", "Hf", "Hf", "Hf", "Hf", "Hf", "Hf", "Hf", "Hf", "Hf", "Hf", "Hf", "Hf", "Hf", "Hf", "Hf", "Hf", "Hf", "Hf", "Hf", "Hf", "Hf", "Hf", "Hf", "Hf", "Hf", "Hf", "Hf", "Hf", "Hf", "Hf", "Hf", "Hf", "Hf", "Hf", "Hf", "Hf", "Hf", "Hf", "Hf", "Hf", "Hf", "Hf", "Hf", "Hf", "Hf", "Hf", "Hf", "Hf", "Hf", "Hf", "Hf", "Hf", "Hf", "Hf", "Hf", "Hf", "Hf", "Hf", "Hf", "Hf", "Hf", "Hf", "Hf", "Hf", "Hf", "Hf", "Hf"], "positions_A": [[7.327, 2.603, 20.925], [8.539, 5.897, 20.648], [8.957, 4.035, 16.96], [5.482, 6.974, 20.462], [5.411, 9.323, 18.495], [8.324, 7.731, 16.994], [3.125, 10.587, 20.549], [3.078, 13.511, 19.865], [5.315, 12.536, 16.92], [11.644, 2.201, 22.277], [11.89, 5.864, 20.331], [14.253, 4.613, 16.943], [8.811, 6.129, 23.463], [10.054, 8.844, 20.315], [12.094, 7.79, 16.983], [7.41, 11.016, 19.924], [6.559, 14.799, 19.854], [10.068, 12.174, 16.936], [16.247, 2.909, 20.7], [15.061, 6.055, 20.715], [18.751, 5.274, 16.867], [13.234, 5.864, 23.078], [13.515, 8.808, 20.149], [15.988, 9.538, 16.91], [11.953, 9.718, 22.686], [11.76, 11.338, 19.994], [13.911, 12.652, 17.053], [-3.987, 10.52, 14.557], [-3.525, 7.438, 14.61], [-1.101, 9.328, 14.516], [1.374, 11.26, 14.618], [-0.71, 6.187, 14.604], [1.811, 8.031, 14.496], [4.341, 10.005, 14.619], [-0.395, 3.045, 14.592], [2.262, 4.995, 14.581], [4.646, 6.97, 14.538], [7.108, 8.804, 14.562], [0.064, -0.038, 14.532], [2.518, 1.903, 14.517], [5.002, 3.642, 14.488], [7.545, 5.614, 14.726], [5.39, 0.588, 14.642], [7.843, 2.456, 14.644], [10.487, 4.357, 14.509], [10.702, 1.342, 14.509], [-2.158, 10.798, 12.144], [-1.798, 7.683, 12.144], [0.719, 9.552, 12.144], [3.237, 11.421, 12.144], [1.079, 6.437, 12.144], [3.597, 8.306, 12.144], [6.114, 10.175, 12.144], [1.439, 3.322, 12.144], [3.956, 5.191, 12.144], [6.474, 7.06, 12.144], [-4.676, 8.929, 12.144], [1.798, 0.208, 12.144], [4.316, 2.076, 12.144], [6.834, 3.945, 12.144], [9.351, 5.814, 12.144], [7.193, 0.831, 12.144], [9.711, 2.7, 12.144], [-1.439, 4.568, 12.144], [12.588, 1.454, 12.144], [-3.956, 10.59, 9.495], [-3.597, 7.475, 9.495], [-1.079, 9.344, 9.495], [1.439, 11.213, 9.495], [-0.719, 6.23, 9.495], [1.798, 8.098, 9.495], [4.316, 9.967, 9.495], [-0.36, 3.115, 9.495], [2.158, 4.984, 9.495], [4.676, 6.852, 9.495], [7.193, 8.721, 9.495], [0.0, 0.0, 9.495], [2.518, 1.869, 9.495], [5.035, 3.738, 9.495], [7.553, 5.607, 9.495], [5.395, 0.623, 9.495], [7.913, 2.492, 9.495], [10.43, 4.361, 9.495], [10.79, 1.246, 9.495], [-2.158, 10.798, 7.108], [-1.798, 7.683, 7.108], [0.719, 9.552, 7.108], [3.237, 11.421, 7.108], [1.079, 6.437, 7.108], [3.597, 8.306, 7.108], [6.114, 10.175, 7.108], [1.439, 3.322, 7.108], [3.956, 5.191, 7.108], [6.474, 7.06, 7.108], [-4.676, 8.929, 7.108], [1.798, 0.208, 7.108], [4.316, 2.076, 7.108], [6.834, 3.945, 7.108], [9.351, 5.814, 7.108], [7.193, 0.831, 7.108], [9.711, 2.7, 7.108], [-1.439, 4.568, 7.108], [12.588, 1.454, 7.108]]}}, {"contact_thickness": "5 planes", "contact_strains": [-0.0157, -0.0157], "area_A2": 161.77, "weight": 0.5, "values": {"electron_barrier_eV": 1.388, "hole_barrier_eV": 1.066, "work_function_of_slab_underside_eV": 4.632, "vacuum_level_change_on_adding_sheet_eV": 0.459, "rigid_work_of_separation_J_per_m2": 2.933, "spacing_between_outer_planes_A": 2.367}, "largest_force_eV_per_A": 0.038, "structure_from_learned_potential": {"cell_A": [[13.667, 0.0, 0.0], [-6.834, 11.836, 0.0], [0.0, 0.0, 33.404]], "symbols": ["I", "Pb", "I", "I", "Pb", "I", "I", "Pb", "I", "I", "Pb", "I", "I", "Pb", "I", "I", "Pb", "I", "I", "Pb", "I", "I", "Pb", "I", "I", "Pb", "I", "Hf", "Hf", "Hf", "Hf", "Hf", "Hf", "Hf", "Hf", "Hf", "Hf", "Hf", "Hf", "Hf", "Hf", "Hf", "Hf", "Hf", "Hf", "Hf", "Hf", "Hf", "Hf", "Hf", "Hf", "Hf", "Hf", "Hf", "Hf", "Hf", "Hf", "Hf", "Hf", "Hf", "Hf", "Hf", "Hf", "Hf", "Hf", "Hf", "Hf", "Hf", "Hf", "Hf", "Hf", "Hf", "Hf", "Hf", "Hf", "Hf", "Hf", "Hf", "Hf", "Hf", "Hf", "Hf", "Hf", "Hf", "Hf", "Hf", "Hf", "Hf", "Hf", "Hf", "Hf", "Hf", "Hf", "Hf", "Hf", "Hf", "Hf", "Hf", "Hf", "Hf", "Hf", "Hf", "Hf", "Hf", "Hf", "Hf", "Hf", "Hf", "Hf", "Hf", "Hf", "Hf", "Hf", "Hf", "Hf", "Hf", "Hf", "Hf", "Hf", "Hf", "Hf", "Hf"], "positions_A": [[7.084, 2.831, 23.382], [8.119, 6.073, 23.64], [8.825, 4.298, 19.525], [5.131, 7.164, 23.994], [4.985, 9.457, 22.073], [7.584, 8.139, 20.098], [2.49, 10.794, 23.529], [2.91, 13.646, 22.597], [5.106, 12.039, 19.501], [11.322, 2.638, 25.003], [11.583, 6.133, 23.284], [14.055, 4.568, 19.515], [8.788, 6.16, 26.404], [9.579, 9.09, 23.035], [11.79, 7.76, 19.494], [6.921, 11.351, 23.244], [6.372, 15.117, 22.534], [8.997, 12.106, 19.49], [16.084, 3.119, 23.355], [14.787, 6.207, 23.183], [17.916, 5.189, 19.494], [13.301, 6.347, 25.817], [12.988, 8.981, 22.496], [15.982, 9.416, 19.466], [11.668, 10.189, 25.18], [11.295, 11.546, 22.387], [13.838, 12.641, 19.584], [-3.955, 10.564, 17.047], [-3.616, 7.477, 17.065], [-1.109, 9.337, 17.05], [1.397, 11.235, 17.168], [-0.704, 6.21, 17.168], [1.775, 8.038, 16.985], [4.346, 9.975, 17.167], [-0.38, 3.12, 17.051], [2.185, 4.993, 17.171], [4.679, 6.89, 17.064], [7.162, 8.682, 17.246], [0.063, -0.012, 17.124], [2.542, 1.871, 17.04], [5.007, 3.698, 17.047], [7.556, 5.627, 17.118], [5.399, 0.613, 17.112], [7.908, 2.474, 17.192], [10.454, 4.334, 17.046], [10.764, 1.28, 17.029], [-2.158, 10.798, 14.603], [-1.798, 7.683, 14.603], [0.719, 9.552, 14.603], [3.237, 11.421, 14.603], [1.079, 6.437, 14.603], [3.597, 8.306, 14.603], [6.114, 10.175, 14.603], [1.439, 3.322, 14.603], [3.956, 5.191, 14.603], [6.474, 7.06, 14.603], [-4.676, 8.929, 14.603], [1.798, 0.208, 14.603], [4.316, 2.076, 14.603], [6.834, 3.945, 14.603], [9.351, 5.814, 14.603], [7.193, 0.831, 14.603], [9.711, 2.7, 14.603], [-1.439, 4.568, 14.603], [12.588, 1.454, 14.603], [-3.956, 10.59, 12.033], [-3.597, 7.475, 12.033], [-1.079, 9.344, 12.033], [1.439, 11.213, 12.033], [-0.719, 6.23, 12.033], [1.798, 8.098, 12.033], [4.316, 9.967, 12.033], [-0.36, 3.115, 12.033], [2.158, 4.984, 12.033], [4.676, 6.852, 12.033], [7.193, 8.721, 12.033], [0.0, 0.0, 12.033], [2.518, 1.869, 12.033], [5.035, 3.738, 12.033], [7.553, 5.607, 12.033], [5.395, 0.623, 12.033], [7.913, 2.492, 12.033], [10.43, 4.361, 12.033], [10.79, 1.246, 12.033], [-2.158, 10.798, 9.449], [-1.798, 7.683, 9.449], [0.719, 9.552, 9.449], [3.237, 11.421, 9.449], [1.079, 6.437, 9.449], [3.597, 8.306, 9.449], [6.114, 10.175, 9.449], [1.439, 3.322, 9.449], [3.956, 5.191, 9.449], [6.474, 7.06, 9.449], [-4.676, 8.929, 9.449], [1.798, 0.208, 9.449], [4.316, 2.076, 9.449], [6.834, 3.945, 9.449], [9.351, 5.814, 9.449], [7.193, 0.831, 9.449], [9.711, 2.7, 9.449], [-1.439, 4.568, 9.449], [12.588, 1.454, 9.449], [-3.956, 10.59, 7.0], [-3.597, 7.475, 7.0], [-1.079, 9.344, 7.0], [1.439, 11.213, 7.0], [-0.719, 6.23, 7.0], [1.798, 8.098, 7.0], [4.316, 9.967, 7.0], [-0.36, 3.115, 7.0], [2.158, 4.984, 7.0], [4.676, 6.852, 7.0], [7.193, 8.721, 7.0], [0.0, 0.0, 7.0], [2.518, 1.869, 7.0], [5.035, 3.738, 7.0], [7.553, 5.607, 7.0], [5.395, 0.623, 7.0], [7.913, 2.492, 7.0], [10.43, 4.361, 7.0], [10.79, 1.246, 7.0]]}, "structure_after_dft": {"cell_A": [[13.667, 0.0, 0.0], [-6.834, 11.836, 0.0], [0.0, 0.0, 33.404]], "symbols": ["I", "Pb", "I", "I", "Pb", "I", "I", "Pb", "I", "I", "Pb", "I", "I", "Pb", "I", "I", "Pb", "I", "I", "Pb", "I", "I", "Pb", "I", "I", "Pb", "I", "Hf", "Hf", "Hf", "Hf", "Hf", "Hf", "Hf", "Hf", "Hf", "Hf", "Hf", "Hf", "Hf", "Hf", "Hf", "Hf", "Hf", "Hf", "Hf", "Hf", "Hf", "Hf", "Hf", "Hf", "Hf", "Hf", "Hf", "Hf", "Hf", "Hf", "Hf", "Hf", "Hf", "Hf", "Hf", "Hf", "Hf", "Hf", "Hf", "Hf", "Hf", "Hf", "Hf", "Hf", "Hf", "Hf", "Hf", "Hf", "Hf", "Hf", "Hf", "Hf", "Hf", "Hf", "Hf", "Hf", "Hf", "Hf", "Hf", "Hf", "Hf", "Hf", "Hf", "Hf", "Hf", "Hf", "Hf", "Hf", "Hf", "Hf", "Hf", "Hf", "Hf", "Hf", "Hf", "Hf", "Hf", "Hf", "Hf", "Hf", "Hf", "Hf", "Hf", "Hf", "Hf", "Hf", "Hf", "Hf", "Hf", "Hf", "Hf", "Hf", "Hf", "Hf", "Hf"], "positions_A": [[7.746, 2.926, 23.519], [8.654, 6.171, 23.078], [8.946, 3.979, 19.478], [5.817, 7.339, 22.588], [5.861, 9.807, 20.265], [8.327, 7.613, 19.48], [3.388, 11.179, 22.701], [3.661, 14.111, 22.602], [5.644, 13.211, 19.52], [12.373, 2.206, 24.986], [12.374, 5.982, 22.939], [14.261, 4.77, 19.506], [8.875, 6.611, 25.872], [10.496, 8.969, 22.658], [12.094, 7.891, 19.514], [7.861, 11.115, 22.223], [7.289, 14.949, 22.632], [10.178, 12.24, 19.438], [16.948, 3.081, 23.522], [15.508, 6.223, 23.743], [18.62, 5.254, 19.386], [13.338, 6.076, 25.815], [13.975, 8.925, 22.982], [16.093, 9.523, 19.439], [12.019, 9.891, 25.233], [12.255, 11.459, 22.538], [13.96, 12.601, 19.574], [-4.006, 10.557, 17.107], [-3.525, 7.444, 17.132], [-1.103, 9.342, 17.048], [1.411, 11.243, 17.16], [-0.722, 6.195, 17.16], [1.803, 8.039, 17.046], [4.354, 9.974, 17.096], [-0.362, 3.103, 17.156], [2.268, 4.992, 17.147], [4.647, 6.95, 17.058], [7.114, 8.804, 17.102], [-0.029, -0.038, 17.118], [2.537, 1.914, 17.05], [5.005, 3.629, 17.021], [7.557, 5.606, 17.262], [5.42, 0.575, 17.186], [7.872, 2.427, 17.174], [10.487, 4.372, 17.042], [10.78, 1.3, 17.115], [-2.158, 10.798, 14.659], [-1.798, 7.683, 14.659], [0.719, 9.552, 14.659], [3.237, 11.421, 14.659], [1.079, 6.437, 14.659], [3.597, 8.306, 14.659], [6.114, 10.175, 14.659], [1.439, 3.322, 14.659], [3.956, 5.191, 14.659], [6.474, 7.06, 14.659], [-4.676, 8.929, 14.659], [1.798, 0.208, 14.659], [4.316, 2.076, 14.659], [6.834, 3.945, 14.659], [9.351, 5.814, 14.659], [7.193, 0.831, 14.659], [9.711, 2.7, 14.659], [-1.439, 4.568, 14.659], [12.588, 1.454, 14.659], [-3.956, 10.59, 12.104], [-3.597, 7.475, 12.104], [-1.079, 9.344, 12.104], [1.439, 11.213, 12.104], [-0.719, 6.23, 12.104], [1.798, 8.098, 12.104], [4.316, 9.967, 12.104], [-0.36, 3.115, 12.104], [2.158, 4.984, 12.104], [4.676, 6.852, 12.104], [7.193, 8.721, 12.104], [0.0, 0.0, 12.104], [2.518, 1.869, 12.104], [5.035, 3.738, 12.104], [7.553, 5.607, 12.104], [5.395, 0.623, 12.104], [7.913, 2.492, 12.104], [10.43, 4.361, 12.104], [10.79, 1.246, 12.104], [-2.158, 10.798, 9.502], [-1.798, 7.683, 9.502], [0.719, 9.552, 9.502], [3.237, 11.421, 9.502], [1.079, 6.437, 9.502], [3.597, 8.306, 9.502], [6.114, 10.175, 9.502], [1.439, 3.322, 9.502], [3.956, 5.191, 9.502], [6.474, 7.06, 9.502], [-4.676, 8.929, 9.502], [1.798, 0.208, 9.502], [4.316, 2.076, 9.502], [6.834, 3.945, 9.502], [9.351, 5.814, 9.502], [7.193, 0.831, 9.502], [9.711, 2.7, 9.502], [-1.439, 4.568, 9.502], [12.588, 1.454, 9.502], [-3.956, 10.59, 7.115], [-3.597, 7.475, 7.115], [-1.079, 9.344, 7.115], [1.439, 11.213, 7.115], [-0.719, 6.23, 7.115], [1.798, 8.098, 7.115], [4.316, 9.967, 7.115], [-0.36, 3.115, 7.115], [2.158, 4.984, 7.115], [4.676, 6.852, 7.115], [7.193, 8.721, 7.115], [0.0, 0.0, 7.115], [2.518, 1.869, 7.115], [5.035, 3.738, 7.115], [7.553, 5.607, 7.115], [5.395, 0.623, 7.115], [7.913, 2.492, 7.115], [10.43, 4.361, 7.115], [10.79, 1.246, 7.115]]}}], "notes_on_the_results": {"notes": ["a bond in the sheet has changed by over 10%, so the barriers only say where the free sheet's edges would lie"]}, "run_times": ["starting structure from the learned potential PET-MAD, 2 runs (103 to 122 atoms): 117 to 129 s each on 16 vCPUs (AMD EPYC).", "r²SCAN+rVV10 relaxation in our DFT code, 4 runs (103 to 122 atoms): 1,090 to 6,068 s each on 60 vCPUs (AMD EPYC, Intel Xeon).", "r²SCAN+rVV10 single point in our DFT code, 2 runs (103 to 122 atoms): 376 to 664 s each on 60 vCPUs (AMD EPYC).", "r²SCAN+rVV10 single points on the whole and its two parts in our DFT code, 2 runs (103 to 122 atoms): 345 to 563 s each on 60 vCPUs (AMD EPYC).", "HSE06 run on the free sheet of PbI₂ for its spin–orbit shifts, without the coupling, started from r²SCAN, in our DFT code (3 atoms): 760 s on 16 vCPUs (Intel Xeon).", "HSE06 run on the free sheet of PbI₂ for its spin–orbit shifts, with the coupling, started from r²SCAN, in our DFT code (3 atoms): 3,174 s on 16 vCPUs (Intel Xeon)."]}